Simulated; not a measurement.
{"formula": "AgI", "space_group": "P6_3mc", "property": "an insulator's quasiparticle gap, as photoemission measures it", "method": {"name": "G₀W₀, starting from the crystal as relaxed in r²SCAN+rVV10", "program": "dft", "settings": {"start": "r²SCAN"}, "as_run": ["G₀W₀ from r²SCAN, by the DFT code, on the structure that r²SCAN+rVV10 relaxed in the DFT code, with the screening's full dependence on frequency and without spin–orbit coupling or phonons."], "by_quantity": ["band gap, least direct gap: G₀W₀ from r²SCAN"], "in_general": "One step of many-body perturbation theory corrects a starting functional's band edges for screened exchange and correlation. Excitons, phonons and spin–orbit coupling, which usually lower absorption edges, are left out. Started from r²SCAN it averaged 0.1 eV above 24 simple solids' measured gaps, and started from HSE06 0.3, scattering by 0.2. Those tests extrapolated the basis, where this calculation takes the DFT code's correction for it, and their errors needn't hold where compact d or f levels form a band edge. The DFT code calculates the quasiparticle levels. Our own scripts extrapolate them in k-points, apply the DFT code's correction for the incomplete basis, interpolate the corrections onto the crystal's denser bands, and for heavy atoms may estimate spin–orbit coupling from its effect in r²SCAN."}, "notes": ["G₀W₀ from r²SCAN, by the DFT code, on the structure that r²SCAN+rVV10 relaxed in the DFT code, with the screening's full dependence on frequency and without spin–orbit coupling or phonons."], "caution": "Some of these results are doubtful; see the notes after them.", "values": {"band_gap_by_G₀W₀_from_r²SCAN_in_eV": 3.14, "least_direct_gap_by_G₀W₀_from_r²SCAN_in_eV": 3.14, "excess_of_the_least_direct_gap_over_the_band_gap_by_G₀W₀_from_r²SCAN_in_eV": 0}, "structure": {"cell": {"a": 4.605, "c": 7.538}, "sites": [["Ag", "2b", "1/3", "2/3", 0], ["I", "2b", "1/3", "2/3", 0.3742]], "relaxed_in": "r²SCAN+rVV10", "starting_structure": "a measured one from the Crystallography Open Database"}, "notes_on_the_results": {"notes": ["Band gap by G₀W₀: 3.14 eV, direct, at Γ.", "In r²SCAN without rVV10, G₀W₀'s two edge states lie 1.86 eV apart. With bare exact exchange in place of r²SCAN's exchange and correlation they would lie 8.8 eV apart, so screening takes back 5.6 eV. The quasiparticles' weights Z are 0.78 at the top and 0.82 at the bottom.", "Convergence: 100 k-points, with the screening and the empty bands cut off at 100 eV, give an unconverged 2.63 eV between the final edge states. Extrapolating the mesh, from 64 and 100 points, changes that by +0.02 eV. The DFT code's own correction for the incomplete basis, taken from two further runs on that finer mesh, one without it and one with it and with the program's own choice of bands and screening cutoff, changes those states' separation by +0.49 eV. The numerical error is about ±0.25 eV, mostly from the basis. That error's share from the basis isn't measured for this crystal, but is taken as 40% of the correction, and at least 0.25 eV.", "The compact d levels of Ag converge very slowly with the basis in GW, so where they form a band edge, the gap rests on the DFT code's correction for that basis, and may be off by a few tenths of an eV. Spin–orbit coupling narrows r²SCAN's gap by 0.22 eV, and with its effect on each edge G₀W₀ would give about 2.92 eV."], "on_the_method": {"caveats": ["The compact d levels of Ag converge very slowly with the basis in GW, so where they form a band edge, the gap rests on the DFT code's correction for that basis, and may be off by a few tenths of an eV.", "The numerical error is about ±0.25 eV, mostly from the basis. That error's share from the basis isn't measured for this crystal, but is taken as 40% of the correction, and at least 0.25 eV."], "uncertainty_of_the_calculation": {"band gap": "0.25 eV"}}}, "run_times": {"this_calculation": ["G₀W₀@r²SCAN quasiparticle energies with their ground state, 3 runs (4 atoms, 350 bands, 100 eV screening cutoff): from 28 s (18 k-points) to 4.0 min (100 k-points) on 4 vCPUs (AMD EPYC), summing to 6.6 min.", "G₀W₀@r²SCAN quasiparticle energies without the basis correction, with their ground state (4 atoms, 100 k-points, 350 bands, 100 eV screening cutoff): 58 s on 4 vCPUs (Intel Xeon).", "G₀W₀@r²SCAN quasiparticle energies with the basis correction, with their ground state (4 atoms, 100 k-points, 221 bands, 100 eV screening cutoff): 39 s on 4 vCPUs (Intel Xeon).", "r²SCAN+rVV10 single point with band energies (4 atoms, 75 k-points, bands at 20 k-points): 6 s on 4 vCPUs (AMD EPYC).", "r²SCAN single point, 2 runs (4 atoms): 2 s (75 k-points) and 4 s (320 k-points) on 4 vCPUs (AMD EPYC).", "r²SCAN single point with band energies, 2 runs (4 atoms, 75 k-points): 2 s (bands at 3 k-points) and 6 s (bands at 60 k-points) on 4 vCPUs (AMD EPYC).", "r²SCAN+SOC single point with band energies (4 atoms, 75 k-points, with a search for the band edges over many further k-points): 12 s on 16 vCPUs (AMD EPYC).", "Together these used 38 vCPU-minutes."]}}